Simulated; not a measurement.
{"formula": "TiV3Ge2C2", "space_group": "P3m1", "property": "plasma frequency and Fermi velocity", "method": {"name": "r²SCAN", "program": "The DFT code and BoltzTraP2 26.3.1", "known_error": "In our tests on 28 metals, its plasma frequencies missed the measured ones by 13% in the median and were mostly too high, most of all in the magnets Fe and FeSn, at 1.7 and 2.6 times the measured."}, "notes": ["BoltzTraP2 interpolated the bands from 843 irreducible k-points. The sums over the Fermi surface are at 300 K, without spin–orbit coupling. The plasma frequency is Drude's, unscreened. All electrons are taken to have one mean free path λ, which isn't calculated. Correlations that make electrons heavier are left out.", "These are the figures of the magnetic order that is given, and can change much with that order."], "caution": "The crystal's structure or ground state is in some doubt; see the notes after the results.", "values": {"plasma_frequency_eV": 3.7, "rms_fermi_velocity_1e5_m_per_s": 3.76, "resistivity_times_mean_free_path_1e-16_ohm_m2": 15.1, "lowest_plasma_frequency_eV": 2.59, "highest_plasma_frequency_eV": 4.14, "resistivity_times_mean_free_path_along_best_axis_1e-16_ohm_m2": 12.0, "resistivity_times_mean_free_path_along_worst_axis_1e-16_ohm_m2": 30.5}, "structure": {"cell": {"a": 3.02, "c": 12.25}, "sites": [["Ti", "1a", 0, 0, 0], ["V", "1a", 0, 0, 0.3283], ["V", "1b", "1/3", "2/3", 0.5013], ["V", "1b", "1/3", "2/3", 0.8165], ["Ge", "1a", 0, 0, 0.6586], ["Ge", "1b", "1/3", "2/3", 0.1693], ["C", "1c", "2/3", "1/3", 0.4145], ["C", "1c", "2/3", "1/3", 0.904]], "relaxed_in": "r²SCAN", "starting_structure": "a calculated one from the Open Quantum Materials Database"}, "ground_state": {"method": "r²SCAN", "program": "dft", "energy_above_hull_meV_per_atom": 5, "magnetic_order": "antiferromagnetic", "kind_of_order_is_decided_in_this_method": false}, "notes_on_the_results": {"notes": ["The plasma frequency is 4.14 eV in the ab plane and 2.59 along c, with a root mean square of 3.70. On their own k-mesh, these sums have 0.45 states per eV and atom at the Fermi level.", "The resistivity times λ is 12.0 × 10⁻¹⁶ Ω m² in the ab plane and 30.5 along c, with a harmonic mean of 15.1.", "The remaining notes are on the crystal's structure and ground state.", "The magnetic order is undecided, since the lowest states are too close to rank with confidence. DFT often gives a metal weak moments that the real one lacks, so this one's may not be real."]}, "run_times": {"this_property": ["r²SCAN single point with band energies, 8 runs (16 atoms, 512 k-points, spin-polarised): from 27 s (bands at 54 k-points) to 71 s (bands at 421 k-points) on 16 vCPUs (AMD EPYC), summing to 7.6 min.", "BoltzTraP2, band interpolation and Boltzmann transport, 4 runs (16 atoms): from 8 s (26 bands, 348 irreducible k-points) to 15 s (26 bands, 843 irreducible k-points) on 4 vCPUs (AMD EPYC), summing to 41 s.", "Together these used 2.1 vCPU-hours."]}}